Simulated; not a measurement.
{"formula": "Ca2(O2)F2", "space_group": "C2/m", "property": "spin–orbit splittings at the band edges", "method": {"name": "r²SCAN with spin–orbit coupling", "program": "dft", "known_error": "In our tests on 11 semiconductors with no atom heavier than tellurium, r²SCAN's split-off energies were typically 5% under the measured ones (in Carrier and Wei, arXiv:cond-mat/0403409), while its gaps are usually too narrow, and its spin splittings have had only one test against measurement (Sakano et al., arXiv:1205.3005)."}, "notes": ["The bands, and so the gap, were made self-consistent with spin–orbit coupling, with no atom moved.", "The crystal has an inversion, which with time reversal keeps every level twofold, so no band's spins are split.", "Coordinates of k are in the reciprocal axes of the conventional cell.", "The remaining notes are on the crystal's structure and ground state.", "The gap in r²SCAN is typically 20 to 30% too narrow, by our tests."], "values": {"r²SCAN_gap_without_the_coupling_eV": 4.23, "r²SCAN_gap_with_the_coupling_eV": 4.23, "valence_top_at": "zone-boundary point k = (1, 0, 0)", "conduction_bottom_at": "near k = (0.18, 0, −0.39)", "valence_spin_splitting_meV": 0, "valence_spin_splitting_coefficient_α_eV_Å": 0, "conduction_spin_splitting_meV": 0, "conduction_spin_splitting_coefficient_α_eV_Å": 0}, "structure": {"cell": {"a": 6.399, "b": 3.93, "c": 6.289, "beta": 97.87}, "sites": [["Ca", "4i", 0.2046, 0, 0.254], ["O", "4i", 0.4294, 0, 0.5849], ["F", "4i", 0.1573, 0, 0.8716]], "relaxed_in": "r²SCAN", "starting_structure": "a calculated one from the Open Quantum Materials Database"}, "ground_state": {"method": "r²SCAN", "program": "dft", "energy_above_hull_meV_per_atom": 5, "magnetic_order": "none"}, "notes_on_the_results": {"notes": ["Without the coupling, neither edge is a threefold level that lies clear of the other bands, so no split-off energy is given."]}, "run_times": {"this_property": ["r²SCAN+SOC single point with band energies (6 atoms, 108 k-points, with a search for the band edges over many further k-points): 7 s on 16 vCPUs (AMD EPYC)."]}}